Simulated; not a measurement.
{"formula": "Sr2InAlO5", "space_group": "Cmc2_1", "property": "band gap", "method": {"name": "HSE06, without phonons or spin–orbit coupling, but for the values that name the coupling", "program": "dft"}, "values": {"band_gap_eV": 4.43, "gap_type": "direct", "valence_top_at": "Γ", "conduction_bottom_at": "Γ", "least_direct_gap_eV": 4.43, "band_gap_with_spin_orbit_eV": 4.43}, "structure": {"cell": {"a": 3.3, "b": 14.096, "c": 10.668}, "sites": [["Sr", "4a", 0, 0.1026, 0], ["Sr", "4a", 0, 0.137, 0.3526], ["In", "4a", 0, 0.2121, 0.6424], ["Al", "4a", 0, 0.4506, 0.2368], ["O", "4a", 0, 0.043, 0.6626], ["O", "4a", 0, 0.287, 0.0092], ["O", "4a", 0, 0.3243, 0.2738], ["O", "4a", 0, 0.3596, 0.6702], ["O", "4a", 0, 0.4971, 0.8843]], "relaxed_in": "r²SCAN", "starting_structure": "a calculated one from the Alexandria database"}, "ground_state": {"method": "r²SCAN", "program": "dft", "energy_above_hull_meV_per_atom": 66, "band_gap_eV": 3.46, "magnetic_order": "none"}, "notes_on_the_results": {"notes": ["Spin–orbit coupling doesn't change the gap in r²SCAN on this structure, and so is taken not to change HSE06's."], "on_the_method": {"known_error": "In our tests on crystals other than halides to which it gave 4 to 6 eV, HSE06 missed 14 measured band gaps by 0.4 eV on average, nearly always too narrow, and 28 edges of absorption by as much, either way."}}, "run_times": {"this_property": ["HSE06 single point with band energies (18 atoms, 24 k-points, bands at 6 k-points): 38 s on 16 vCPUs (AMD EPYC).", "r²SCAN+SOC single point with band energies (18 atoms, 81 k-points, with a search for the band edges over many further k-points): 72 s on 16 vCPUs (AMD EPYC).", "Together these used 29 vCPU-minutes.", "Of these, the runs added for a study of the band edges with spin–orbit coupling (methods run: r²SCAN+SOC) used 19 vCPU-minutes.", "A calculation may also rest on runs that weren't added for it."]}}